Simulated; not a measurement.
{"formula": "CaFeSi2O6", "space_group": "C2/c", "property": "relaxed structure and ground state", "method": {"name": "LDA", "program": "dft", "in_general": "The crystal is relaxed with density functional theory in a plane-wave PAW code, using LDA, the local density approximation, with spin. DFT starts from a learned potential's guess (PET-MAD or PET-OMat) where that lies near the starting structure, and from the starting structure too where the guess goes far. A few collinear magnetic orders are tried wherever a moment survives, and the relaxation keeps the starting symmetry unless such an order lowers it. All this is at 0 K, for perfectly ordered crystals, without zero-point energy, spin–orbit coupling, a Hubbard U or long-range dispersion forces.", "caveats": ["The ground state's runs didn't search the filling of the open d or f shell, so a state of lower energy, perhaps with a gap, may have been missed.", "Its PAW files were made for PBE, and in tests two programs' LDA formation energies typically differed by 0.01 eV per atom, and by 0.02 in oxides."]}, "structure": {"cell": {"a": 9.822, "b": 8.688, "c": 5.116, "beta": 103.64}, "sites": [["Ca", "4e", 0, 0.1953, 0.25], ["Fe", "4e", 0, 0.5791, 0.25], ["Si", "8f", 0.2105, 0.0982, 0.7679], ["O", "8f", 0.1218, 0.4039, 0.1526], ["O", "8f", 0.1337, 0.2557, 0.6693], ["O", "8f", 0.1472, 0.0242, 0.0143]], "relaxed_in": "LDA", "starting_structure": "a measured one from the Crystallography Open Database", "before_relaxation": {"space_group": "C2/c", "cell": {"a": 9.845, "b": 9.029, "c": 5.245, "beta": 104.78}, "sites": [["Ca", "4e", 0, 0.1997, 0.25], ["Fe", "4e", 0, 0.5925, 0.25], ["Si", "8f", 0.2122, 0.0924, 0.7675], ["O", "8f", 0.1196, 0.4099, 0.1523], ["O", "8f", 0.1372, 0.2464, 0.6768], ["O", "8f", 0.1499, 0.0197, 0.0074]]}}, "values": {"volume_Å3_per_atom": 10.61, "density_g_per_cm3": 3.88, "formation_energy_eV_per_atom": -2.803, "band_gap_eV": 0.09, "least_direct_gap_eV": 0.09, "magnetic_order": "antiferromagnetic", "net_spin_moment_μB_per_formula_unit": 0.0, "largest_atomic_spin_moment_μB": 3.32}, "measured": ["Measured at 298 K: a = 9.845 Å, b = 9.029 Å, c = 5.245 Å and β = 104.78° (Redhammer, American Mineralogist, 2006; COD 9010072). The relaxed volume is 5.9% smaller. In the measured cell, the relaxed fractional coordinates put every atom within 0.13 Å of its measured place."], "notes_on_the_results": {"notes": ["Relaxed CaFeSi₂O₆: space group C2/c, 20 atoms in the primitive cell, 10.61 Å³ per atom, 3.88 g/cm³", "Neighbours: Ca has 8 O at 2.29 to 2.58 Å. Fe has 6 O (2 at 2.05, 2 at 2.07 and 2 at 2.13 Å) [FeO₆ octahedron, angles 85 to 93°]. Si has 4 O at 1.59 to 1.68 Å [SiO₄ tetrahedron, angles 102 to 118°]. O1 has 1 Si at 1.60 Å, 2 Fe at 2.07 and 2.13 Å and 1 Ca at 2.29 Å. O2 has 1 Si at 1.59 Å, 1 Fe at 2.05 Å and 1 Ca at 2.30 Å. O3 has 2 Si at 1.66 and 1.68 Å (134° apart) and 2 Ca at 2.56 and 2.58 Å. The shortest Fe–Fe distance is 2.90 Å, Ca–Si 3.07 Å, Si–Si 3.07 Å, Ca–Fe 3.22 Å and Fe–Si 3.25 Å.", "Formation energy: −2.803 eV per atom, from fcc Ca (space group Fm-3m), hcp Fe (space group P6_3/mmc; LDA puts this form 160 meV per atom lower than bcc Fe), Si (space group Fd-3m) and O₂ molecules.", "Magnetism: antiferromagnetic, with no net moment. Spins are parallel out to 5.12 Å, and opposed in all of the Fe–Fe pairs at 5.79 Å and in all at 6.56 Å. The spins form alternating (100) layers, 4.8 Å apart. The moments within atomic spheres, whose radii are about 0.4 of each atom's shortest bond and so grow with it, are Fe ±3.32, O1 ±0.08, O2 ±0.04 μB.", "This is the lowest state found from 12 collinear starts. On the structure relaxed from parallel spins, rougher runs with fewer k-points give the states these energies in meV per Fe, by the share of Fe–Fe pairs that are opposed: this order (none at 2.90 Å and all at 5.79 Å), −4.4; none at 2.90 Å and half at 5.79 Å, −2.3; parallel, 0; 1/4 at 2.90 Å and 3/4 at 5.79 Å, +61; all at 2.90 Å and none at 5.79 Å, +305. With the full k-points, and relaxed only where that promised a gain, this state lies 4.4 meV per Fe below parallel spins. Relaxing this order promised next to no gain, so its structure is the one to which the parallel start relaxed. The list leaves out further states, from +112 up.", "Band gap (LDA): 0.09 eV, direct. That is in the zone of the magnetic cell, which is twice as large as the crystal's primitive cell and folds its bands."]}, "run_times": {"this_calculation": ["LDA single point, 7 runs (20 atoms): from 9 s (90 k-points, light settings) to 91 s (90 k-points, spin-polarised, light settings) on 4 vCPUs, summing to 3.4 min.", "LDA single point, 12 runs (spin-polarised): from 7 s (20 atoms, 128 k-points, light settings) to 69 s (80 atoms, 32 k-points, light settings) on 16 vCPUs, summing to 4.9 min.", "LDA relaxation, 2 runs (20 atoms): 77 s (180 k-points, 11 steps) and 2.1 min (168 k-points, spin-polarised, 10 steps) on 16 vCPUs (Intel Xeon).", "LDA single point with band energies, 2 runs (40 atoms, 216 k-points, spin-polarised): 48 s (bands at 44 k-points) and 2.1 min (bands at 197 k-points) on 16 vCPUs (AMD EPYC).", "Together these used 3.2 vCPU-hours."]}}